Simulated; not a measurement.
{"material": "Pt(111) on Ca-ended CaSnO₃(010) (orthorhombic perovskite structure)", "family": "metal films on oxides and halides", "design": {"metal": "Pt(111)", "substrate": "CaSnO3(010):Ca"}, "interface": "Pt(111) on Ca-ended CaSnO₃(010) (orthorhombic perovskite structure)", "metal_structure": "fcc", "model": "A clean film on a clean face, at 0 K. It is strained to a common cell with at least six of its atoms to a layer, and never to a smaller one or a multiple of that, even where the two lattices match, so it usually meets the face at many different sites. The work of adhesion is the work to part them, or twice the metal's surface energy if that is less. The contact angle follows from it by the Young–Dupré equation.", "method": "r²SCAN+rVV10 with PAW at 450 eV, in the DFT code. The learned potential PET-MAD searched for the face's reconstruction and the film's placing, and DFT relaxed the lowest that it found, with the ceramic's lower half held and the film's outer layers rigid. There is no dipole correction. Each material's crystal and surface energy, and an insulator's band edges, were calculated once beforehand, and aren't among this design's timed runs.", "check_against_measurements": {"summary": "The work of adhesion was compared with published wetting, mostly read at second hand (Harding 1970, Ogino 1973, Li 1992, Gladkikh 2015, and others). Nearly all is of liquid drops, whose works were divided by 0.78, the median ratio of the liquids' measured tensions to the calculated surface energies. On 46 pairs, changes were 0.73 J/m² off, against 0.84 for predicting none, but changes of substrate alone were no better than predicting none, and Fe, Co and Ni on silica came out about 1 J/m² too low. So the least change is supported only for a change of metal. A single contact angle, fitted to all pairs, does better, at 0.60. Pairs that reacted in the laboratory were left out, though some are allowed here, such as Ti on MgO. The angle was not scored, and the height and the barrier are unchecked. Three pairs that were found later, on Y₂O₃ and BaTiO₃, were missed by 0.4 to 0.6 J/m², and leave those figures nearly as they are. Only 16 of the listed crystals were compared, so the rest are unchecked, as are films of Sb, Bi and compounds.", "properties": {"work of adhesion": {"bar": "missed, with an error in a change of 0.73 J/m² where at most 0.45 was allowed, and 73% of signs right where 80% were needed", "least_change_taken_as_resolved": "0.8 J/m²"}}, "failed": {"a work of adhesion's change between two substrates": "an error in a change of 0.68 J/m², against a bar of 0.45 and 0.60 for predicting no change"}}, "warnings": ["This face's ending names its highest atoms, or an ionic crystal's highest cation, which needn't make up its whole outer plane."], "work_of_adhesion_J_per_m2": 1.2, "work_to_part_J_per_m2": 1.2, "work_to_part_before_sides_relax_J_per_m2": 1.53, "work_to_part_by_PET_MAD_J_per_m2": 0.85, "given_back_as_sides_relax_J_per_m2": {"film": 0.2, "ceramic": 0.13}, "contact_angle_degrees": 115, "metal_surface_energy_J_per_m2": 2.1, "ceramic_surface_energy_mean_of_both_faces_J_per_m2": 1.57, "first_layer_above_highest_ceramic_atom_angstrom": 2.39, "first_layer_to_nearest_ceramic_atom": {"Pt–Ca": {"least_angstrom": 2.81, "mean_angstrom": 3.07, "film_atoms": 14, "film_atoms_near_the_least": 10, "near_means_within_angstrom": 0.35}, "Pt–O": {"least_angstrom": 2.16, "mean_angstrom": 2.99, "film_atoms": 14, "film_atoms_near_the_least": 4, "near_means_within_angstrom": 0.35}, "Pt–Sn": {"least_angstrom": 4.13, "mean_angstrom": 4.69, "film_atoms": 14, "film_atoms_near_the_least": 4, "near_means_within_angstrom": 0.35}}, "in_the_top_angstrom_of_a_cell_of_the_bare_face": "2 O and 2 Ca", "area_angstrom2": 93.5, "film_principal_strains": [0.0435, -0.0407], "angle_as_laid_between_film_shortest_in_plane_bond_and_face_shortest_repeat_degrees": 0.0, "k_mesh": [5, 2, 1], "electron_barrier_with_HSE06_edges_eV": 1.28, "ceramic_HSE06_gap_on_its_mesh_eV": 4.28, "barrier_range_over_the_middle_atoms_eV": 0.24, "barrier_definition": "The bulk's HSE06 conduction edge, lined up on the electrostatic potential at the slab's middle atoms, less the slab's r²SCAN+rVV10 Fermi level. The range is the span of those atoms' line-ups. That span is between single sites of a thin, relaxed slab, and isn't the mean's error. In 173 test designs the innermost atoms alone moved the mean by at most about 0.25 eV.", "bulk_HSE06_and_r2SCAN_edges_seconds_on_16_CPUs": 194, "crystals": ["CaSnO₃ is indexed in Pnma, with a = 5.670 Å, b = 7.870 Å, c = 5.498 Å, as DFT relaxed it. It started from the Crystallography Open Database's entry 9015404, which PET-MAD relaxed first."], "structure_relaxed_by_PET_MAD": {"cell_angstrom": [[5.498, 0.0, 0.0], [0.0, 17.011, 0.0], [0.0, 0.0, 34.575]], "elements": ["Ca", "Ca", "Ca", "Ca", "Ca", "Ca", "O", "O", "O", "O", "O", "O", "O", "O", "O", "O", "O", "O", "Sn", "Sn", "Sn", "Sn", "Sn", "Sn", "O", "O", "O", "O", "O", "O", "Ca", "Ca", "Ca", "Ca", "Ca", "Ca", "O", "O", "O", "O", "O", "O", "O", "O", "O", "O", "O", "O", "Sn", "Sn", "Sn", "Sn", "Sn", "Sn", "O", "O", "O", "O", "O", "O", "Ca", "Ca", "Ca", "Ca", "Ca", "Ca", "O", "O", "O", "O", "O", "O", "O", "O", "O", "O", "O", "O", "Sn", "Sn", "Sn", "Sn", "Sn", "Sn", "O", "O", "O", "O", "O", "O", "Ca", "Ca", "Ca", "Ca", "Ca", "Ca", "O", "O", "O", "O", "O", "O", "O", "O", "O", "O", "O", "O", "Sn", "Sn", "Sn", "Sn", "Sn", "Sn", "O", "O", "O", "O", "O", "O", "Pt", "Pt", "Pt", "Pt", "Pt", "Pt", "Pt", "Pt", "Pt", "Pt", "Pt", "Pt", "Pt", "Pt", "Pt", "Pt", "Pt", "Pt", "Pt", "Pt", "Pt", "Pt", "Pt", "Pt", "Pt", "Pt", "Pt", "Pt", "Pt", "Pt", "Pt", "Pt", "Pt", "Pt", "Pt", "Pt", "Pt", "Pt", "Pt", "Pt", "Pt", "Pt", "Pt", "Pt", "Pt", "Pt", "Pt", "Pt", "Pt", "Pt", "Pt", "Pt", "Pt", "Pt", "Pt", "Pt"], "positions_angstrom": [[2.816, 16.762, 19.572], [2.779, 5.289, 19.589], [2.729, 11.05, 19.537], [5.483, 13.896, 19.561], [5.459, 2.552, 19.572], [5.478, 8.098, 19.604], [3.271, 14.443, 19.788], [3.256, 3.014, 19.641], [3.301, 8.829, 19.789], [4.92, 11.65, 19.784], [5.072, 0.152, 19.794], [4.963, 5.852, 19.665], [1.623, 12.509, 18.183], [1.682, 1.117, 18.126], [1.686, 6.815, 18.191], [1.117, 15.32, 18.173], [1.054, 3.955, 18.097], [1.07, 9.659, 18.229], [2.741, 14.167, 17.757], [2.743, 2.836, 17.71], [2.728, 8.506, 17.764], [0.047, 16.997, 17.731], [-0.007, 5.669, 17.727], [-0.016, 11.327, 17.772], [3.84, 15.877, 17.391], [3.816, 4.549, 17.24], [3.772, 10.256, 17.374], [4.426, 13.059, 17.37], [4.444, 1.668, 17.34], [4.439, 7.446, 17.352], [2.801, 11.631, 15.728], [2.837, 0.287, 15.761], [2.817, 5.982, 15.725], [5.432, 14.455, 15.736], [5.426, 3.145, 15.759], [5.42, 8.798, 15.73], [2.204, 13.956, 15.774], [2.185, 2.588, 15.746], [2.184, 8.318, 15.775], [0.574, 16.758, 15.754], [0.563, 5.492, 15.752], [0.536, 11.127, 15.787], [4.406, 13.02, 14.222], [4.414, 1.679, 14.226], [4.396, 7.355, 14.218], [3.847, 15.85, 14.231], [3.832, 4.523, 14.199], [3.835, 10.19, 14.22], [0.003, -0.007, 13.776], [-0.006, 5.662, 13.771], [-0.007, 11.334, 13.779], [2.752, 14.171, 13.777], [2.754, 2.822, 13.772], [2.746, 8.5, 13.776], [1.077, 15.291, 13.369], [1.08, 3.96, 13.37], [1.074, 9.634, 13.375], [1.675, 12.457, 13.388], [1.673, 1.119, 13.356], [1.661, 6.806, 13.362], [2.671, 16.704, 11.799], [2.671, 5.364, 11.799], [2.671, 11.034, 11.799], [0.078, 13.869, 11.799], [0.078, 2.528, 11.799], [0.078, 8.199, 11.799], [3.321, 14.394, 11.799], [3.321, 3.053, 11.799], [3.321, 8.724, 11.799], [4.925, 11.559, 11.799], [4.925, 0.218, 11.799], [4.925, 5.888, 11.799], [1.653, 12.484, 10.271], [1.653, 1.143, 10.271], [1.653, 6.813, 10.271], [1.094, 15.319, 10.271], [1.094, 3.978, 10.271], [1.094, 9.648, 10.271], [2.748, 14.166, 9.84], [2.748, 2.826, 9.84], [2.748, 8.496, 9.84], [5.497, 17.002, 9.84], [5.497, 5.661, 9.84], [5.497, 11.331, 9.84], [3.848, 15.848, 9.361], [3.848, 4.507, 9.361], [3.848, 10.178, 9.361], [4.397, 13.013, 9.36], [4.397, 1.672, 9.36], [4.397, 7.342, 9.36], [2.863, 11.629, 7.794], [2.863, 0.289, 7.794], [2.863, 5.959, 7.794], [5.381, 14.465, 7.794], [5.381, 3.124, 7.794], [5.381, 8.794, 7.794], [2.163, 13.961, 7.878], [2.163, 2.62, 7.878], [2.163, 8.29, 7.878], [0.584, 16.796, 7.878], [0.584, 5.455, 7.878], [0.584, 11.125, 7.878], [4.324, 12.947, 6.255], [4.324, 1.606, 6.255], [4.324, 7.276, 6.255], [3.92, 15.782, 6.255], [3.92, 4.441, 6.255], [3.92, 10.112, 6.255], [0.097, 0.029, 5.933], [0.097, 5.699, 5.933], [0.097, 11.37, 5.933], [2.649, 14.205, 5.933], [2.649, 2.864, 5.933], [2.649, 8.534, 5.933], [1.015, 15.284, 5.5], [1.015, 3.944, 5.5], [1.015, 9.614, 5.5], [1.73, 12.449, 5.5], [1.73, 1.109, 5.5], [1.73, 6.779, 5.5], [5.6, 4.382, 22.295], [8.339, 4.371, 22.4], [7.087, 6.769, 22.264], [5.893, 9.217, 22.293], [9.847, 6.733, 22.288], [8.586, 9.067, 21.909], [7.351, 11.613, 22.258], [6.127, 14.107, 22.33], [10.146, 11.579, 21.928], [8.792, 13.966, 21.865], [8.134, 16.562, 22.404], [6.886, 2.006, 22.302], [10.926, 16.723, 21.848], [9.589, 2.002, 22.366], [5.427, 2.847, 24.588], [8.155, 2.829, 24.629], [6.979, 5.299, 24.6], [5.789, 7.748, 24.584], [9.73, 5.315, 24.612], [8.555, 7.777, 24.474], [7.353, 10.145, 24.536], [6.13, 12.555, 24.569], [10.064, 10.208, 24.454], [8.925, 12.621, 24.298], [7.668, 14.931, 24.536], [6.497, 17.337, 24.463], [10.387, 15.01, 24.481], [9.305, 17.43, 24.611], [5.226, 1.275, 26.809], [7.975, 1.275, 26.809], [6.797, 3.705, 26.809], [5.619, 6.135, 26.809], [9.546, 3.705, 26.809], [8.368, 6.135, 26.809], [7.189, 8.566, 26.809], [6.011, 10.996, 26.809], [9.938, 8.566, 26.809], [8.76, 10.996, 26.809], [7.582, 13.426, 26.809], [6.404, 15.856, 26.809], [10.331, 13.426, 26.809], [9.153, 15.856, 26.809], [5.488, 4.515, 29.075], [8.237, 4.515, 29.075], [7.058, 6.946, 29.075], [5.88, 9.376, 29.075], [9.807, 6.946, 29.075], [8.629, 9.376, 29.075], [7.451, 11.806, 29.075], [6.273, 14.236, 29.075], [10.2, 11.806, 29.075], [9.022, 14.236, 29.075], [7.844, 16.666, 29.075], [6.666, 2.085, 29.075], [10.593, 16.666, 29.075], [9.415, 2.085, 29.075]]}, "structure_relaxed_by_DFT": {"cell_angstrom": [[5.498, 0.0, 0.0], [0.0, 17.011, 0.0], [0.0, 0.0, 34.575]], "elements": ["Ca", "Ca", "Ca", "Ca", "Ca", "Ca", "O", "O", "O", "O", "O", "O", "O", "O", "O", "O", "O", "O", "Sn", "Sn", "Sn", "Sn", "Sn", "Sn", "O", "O", "O", "O", "O", "O", "Ca", "Ca", "Ca", "Ca", "Ca", "Ca", "O", "O", "O", "O", "O", "O", "O", "O", "O", "O", "O", "O", "Sn", "Sn", "Sn", "Sn", "Sn", "Sn", "O", "O", "O", "O", "O", "O", "Ca", "Ca", "Ca", "Ca", "Ca", "Ca", "O", "O", "O", "O", "O", "O", "O", "O", "O", "O", "O", "O", "Sn", "Sn", "Sn", "Sn", "Sn", "Sn", "O", "O", "O", "O", "O", "O", "Ca", "Ca", "Ca", "Ca", "Ca", "Ca", "O", "O", "O", "O", "O", "O", "O", "O", "O", "O", "O", "O", "Sn", "Sn", "Sn", "Sn", "Sn", "Sn", "O", "O", "O", "O", "O", "O", "Pt", "Pt", "Pt", "Pt", "Pt", "Pt", "Pt", "Pt", "Pt", "Pt", "Pt", "Pt", "Pt", "Pt", "Pt", "Pt", "Pt", "Pt", "Pt", "Pt", "Pt", "Pt", "Pt", "Pt", "Pt", "Pt", "Pt", "Pt", "Pt", "Pt", "Pt", "Pt", "Pt", "Pt", "Pt", "Pt", "Pt", "Pt", "Pt", "Pt", "Pt", "Pt", "Pt", "Pt", "Pt", "Pt", "Pt", "Pt", "Pt", "Pt", "Pt", "Pt", "Pt", "Pt", "Pt", "Pt"], "positions_angstrom": [[2.819, 16.765, 19.537], [2.762, 5.299, 19.556], [2.726, 11.03, 19.519], [5.478, 13.899, 19.533], [5.467, 2.544, 19.563], [5.476, 8.101, 19.572], [3.28, 14.452, 19.749], [3.282, 3.041, 19.589], [3.309, 8.823, 19.72], [4.891, 11.667, 19.724], [5.063, 0.154, 19.742], [4.927, 5.883, 19.608], [1.626, 12.508, 18.168], [1.679, 1.126, 18.097], [1.677, 6.818, 18.147], [1.111, 15.315, 18.133], [1.053, 3.962, 18.08], [1.058, 9.658, 18.192], [2.745, 14.17, 17.744], [2.746, 2.843, 17.684], [2.736, 8.512, 17.746], [0.041, 17.0, 17.714], [-0.015, 5.673, 17.695], [-0.021, 11.336, 17.752], [3.839, 15.876, 17.348], [3.82, 4.544, 17.184], [3.777, 10.259, 17.32], [4.422, 13.063, 17.326], [4.433, 1.662, 17.289], [4.424, 7.432, 17.277], [2.804, 11.646, 15.714], [2.837, 0.299, 15.748], [2.818, 6.002, 15.71], [5.434, 14.468, 15.728], [5.423, 3.151, 15.742], [5.418, 8.818, 15.718], [2.198, 13.957, 15.758], [2.177, 2.59, 15.724], [2.177, 8.326, 15.755], [0.578, 16.759, 15.737], [0.572, 5.48, 15.729], [0.542, 11.137, 15.769], [4.412, 13.035, 14.203], [4.42, 1.693, 14.203], [4.406, 7.37, 14.195], [3.84, 15.865, 14.212], [3.824, 4.538, 14.177], [3.833, 10.204, 14.201], [0.005, -0.001, 13.771], [-0.005, 5.668, 13.764], [-0.005, 11.342, 13.774], [2.752, 14.179, 13.774], [2.751, 2.831, 13.766], [2.745, 8.509, 13.772], [1.08, 15.3, 13.351], [1.08, 3.968, 13.35], [1.077, 9.645, 13.358], [1.673, 12.468, 13.371], [1.672, 1.127, 13.342], [1.662, 6.813, 13.35], [2.671, 16.704, 11.799], [2.671, 5.364, 11.799], [2.671, 11.034, 11.799], [0.078, 13.869, 11.799], [0.078, 2.528, 11.799], [0.078, 8.199, 11.799], [3.321, 14.394, 11.799], [3.321, 3.053, 11.799], [3.321, 8.724, 11.799], [4.925, 11.559, 11.799], [4.925, 0.218, 11.799], [4.925, 5.888, 11.799], [1.653, 12.484, 10.271], [1.653, 1.143, 10.271], [1.653, 6.813, 10.271], [1.094, 15.319, 10.271], [1.094, 3.978, 10.271], [1.094, 9.648, 10.271], [2.748, 14.166, 9.84], [2.748, 2.826, 9.84], [2.748, 8.496, 9.84], [5.497, 17.002, 9.84], [5.497, 5.661, 9.84], [5.497, 11.331, 9.84], [3.848, 15.848, 9.361], [3.848, 4.507, 9.361], [3.848, 10.178, 9.361], [4.397, 13.013, 9.36], [4.397, 1.672, 9.36], [4.397, 7.342, 9.36], [2.863, 11.629, 7.794], [2.863, 0.289, 7.794], [2.863, 5.959, 7.794], [5.381, 14.465, 7.794], [5.381, 3.124, 7.794], [5.381, 8.794, 7.794], [2.163, 13.961, 7.878], [2.163, 2.62, 7.878], [2.163, 8.29, 7.878], [0.584, 16.796, 7.878], [0.584, 5.455, 7.878], [0.584, 11.125, 7.878], [4.324, 12.947, 6.255], [4.324, 1.606, 6.255], [4.324, 7.276, 6.255], [3.92, 15.782, 6.255], [3.92, 4.441, 6.255], [3.92, 10.112, 6.255], [0.097, 0.029, 5.933], [0.097, 5.699, 5.933], [0.097, 11.37, 5.933], [2.649, 14.205, 5.933], [2.649, 2.864, 5.933], [2.649, 8.534, 5.933], [1.015, 15.284, 5.5], [1.015, 3.944, 5.5], [1.015, 9.614, 5.5], [1.73, 12.449, 5.5], [1.73, 1.109, 5.5], [1.73, 6.779, 5.5], [5.672, 4.384, 22.21], [8.414, 4.386, 22.309], [7.155, 6.779, 22.197], [5.93, 9.204, 22.227], [9.921, 6.748, 22.203], [8.631, 9.105, 21.942], [7.373, 11.611, 22.198], [6.126, 14.08, 22.273], [10.175, 11.553, 21.891], [8.809, 13.958, 21.851], [8.195, 16.578, 22.334], [6.934, 2.002, 22.226], [10.996, 16.707, 21.83], [9.635, 1.998, 22.274], [5.447, 2.833, 24.488], [8.173, 2.836, 24.53], [7.0, 5.284, 24.504], [5.804, 7.714, 24.485], [9.756, 5.292, 24.512], [8.573, 7.755, 24.418], [7.362, 10.127, 24.45], [6.105, 12.532, 24.475], [10.066, 10.189, 24.362], [8.911, 12.62, 24.239], [7.646, 14.923, 24.428], [6.502, 17.324, 24.371], [10.359, 15.002, 24.374], [9.323, 17.436, 24.529], [5.202, 1.269, 26.693], [7.951, 1.269, 26.693], [6.773, 3.699, 26.693], [5.594, 6.129, 26.693], [9.521, 3.699, 26.693], [8.343, 6.129, 26.693], [7.165, 8.559, 26.693], [5.987, 10.989, 26.693], [9.914, 8.559, 26.693], [8.736, 10.989, 26.693], [7.558, 13.419, 26.693], [6.38, 15.849, 26.693], [10.307, 13.419, 26.693], [9.129, 15.849, 26.693], [5.464, 4.509, 28.96], [8.212, 4.509, 28.96], [7.034, 6.939, 28.96], [5.856, 9.369, 28.96], [9.783, 6.939, 28.96], [8.605, 9.369, 28.96], [7.427, 11.799, 28.96], [6.249, 14.229, 28.96], [10.176, 11.799, 28.96], [8.998, 14.229, 28.96], [7.82, 16.66, 28.96], [6.642, 2.079, 28.96], [10.568, 16.66, 28.96], [9.39, 2.079, 28.96]]}, "run_times": ["search of a film's placings with PET-MAD (176 atoms): 141 s on 16 vCPUs (Intel Xeon).", "r²SCAN+rVV10 relaxation of a slab, 5 runs (56 to 176 atoms): 96 to 1,073 s each on 16 vCPUs (AMD EPYC).", "r²SCAN+rVV10 levels of a slab (176 atoms): 305 s on 16 vCPUs (AMD EPYC)."]}